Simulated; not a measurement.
{"formula": "SrTa2N4", "space_group": "Cmcm", "property": "phonon spectrum", "method": {"name": "harmonic phonons by finite displacements in r²SCAN", "program": "Our DFT code for the forces and phonopy 4.13 for the interpolation, with our own scripts for the force constants and sums", "known_error": "In our tests of r²SCAN, 11 of 136 crystals with a measured structure had an imaginary mode, and in 7 crystals whose lowest mode was at 20i to 73i cm⁻¹, VASP's lay within 9 cm⁻¹ of it."}, "notes": ["The force constants are from frozen waves at 12 distinct wavevectors, on a superlattice that is at least 14 Å across.", "The LO–TO splitting is from Born charges and ε∞ found by perturbation theory in our DFT code with r²SCAN.", "The optical frequencies at Γ are without the shift of the longitudinal modes.", "The zone's boundary is listed only where a wave doubles the cell.", "The dispersion's lines are in the reciprocal axes of the conventional cell, and run from Γ up to the wave that doubles the primitive cell. A point with * is interpolated, which is least sure for the lowest branches, and can make a real mode imaginary. At ζ = 0 the longitudinal modes have their shift for that direction.", "A negative frequency is an imaginary one.", "Wavevectors q are in the reciprocal axes of the conventional cell. After ≡ comes the shortest equivalent one.", "The values leave out spin–orbit coupling."], "caution": "Some of these results are doubtful; see the notes after them.", "structure": {"cell": {"a": 3.131, "b": 10.521, "c": 10.651}, "sites": [["Sr", "4c", 0, 0.1102, 0.25], ["Ta", "8f", 0, 0.3648, 0.074], ["N", "4a", 0, 0, 0], ["N", "4c", 0, 0.4245, 0.25], ["N", "8f", 0, 0.2547, 0.6038]], "relaxed_in": "r²SCAN", "starting_structure": "a calculated one from the Alexandria database"}, "values": {"has_imaginary_modes": true, "most_imaginary_frequency_cm-1": -197, "most_imaginary_at": "Γ", "highest_frequency_cm-1": 880, "optical_frequencies_at_gamma_cm-1": [-197, -152, -40, -33, 87, 114, 130, 133, 134, 162, 162, 166, 176, 185, 207, 218, 222, 250, 341, 363, 389, 389, 390, 421, 473, 492, 510, 511, 521, 554, 569, 582, 586, 597, 603, 625, 713, 801, 866], "highest_longitudinal_frequency_at_gamma_cm-1": 880, "frequencies_at_zone_boundary_cm-1": {"q = (0, 0, 1/2)": [-174, -174, -38, -38, 57, 57, 62, 62, 90, 90, 145, 145, 154, 154, 180, 180, 190, 190, 241, 241, 352, 352, 375, 375, 389, 389, 495, 495, 501, 501, 535, 535, 553, 553, 600, 600, 607, 607, 695, 695, 873, 873], "q = (1, 0, 0) ≡ (0, 1, 0)": [-130, -122, -53, -48, 82, 88, 97, 100, 108, 124, 127, 131, 166, 172, 207, 211, 216, 220, 221, 240, 303, 338, 357, 360, 396, 415, 443, 466, 468, 469, 539, 544, 546, 572, 598, 601, 610, 611, 691, 704, 810, 818], "q = (1, 0, 1/2) ≡ (0, 1, 1/2)": [-126, -126, -51, -51, 86, 86, 95, 95, 117, 117, 129, 129, 169, 169, 212, 212, 215, 215, 234, 234, 299, 299, 377, 377, 409, 409, 457, 457, 465, 465, 539, 539, 567, 567, 597, 597, 606, 606, 695, 695, 817, 817], "q = (1/2, 1/2, 0)": [71, 75, 82, 85, 95, 95, 135, 151, 154, 154, 170, 175, 184, 209, 221, 226, 250, 265, 336, 358, 370, 400, 411, 413, 437, 441, 451, 490, 493, 500, 506, 510, 510, 522, 565, 579, 599, 602, 716, 742, 781, 802], "q = (1/2, 1/2, 1/2)": [75, 75, 86, 86, 91, 91, 142, 142, 153, 153, 172, 172, 198, 198, 223, 223, 258, 258, 345, 345, 384, 384, 398, 398, 454, 454, 476, 476, 494, 494, 508, 508, 523, 523, 561, 561, 605, 605, 726, 726, 794, 794]}, "dispersion_cm-1": {"(ζ, 0, 0)": {"ζ = 0": [-152, -40, -33, 0, 0, 0, 87, 114, 130, 131, 133, 134, 162, 166, 176, 185, 207, 218, 222, 250, 341, 363, 381, 389, 390, 421, 440, 473, 492, 511, 521, 554, 569, 582, 586, 597, 603, 625, 679, 713, 801, 866], "ζ = 1/2*": [69, 84, 86, 86, 88, 96, 139, 152, 153, 158, 171, 172, 182, 187, 223, 247, 250, 254, 336, 358, 378, 401, 411, 419, 437, 437, 452, 490, 495, 501, 505, 509, 513, 514, 572, 575, 600, 601, 708, 747, 779, 802], "ζ = 1": [-130, -122, -53, -48, 82, 88, 97, 100, 108, 124, 127, 131, 166, 172, 207, 211, 216, 220, 221, 240, 303, 338, 357, 360, 396, 415, 443, 466, 468, 469, 539, 544, 546, 572, 598, 601, 610, 611, 691, 704, 810, 818]}, "(0, ζ, 0)": {"ζ = 0": [-197, -152, -40, -33, 0, 0, 0, 87, 114, 130, 133, 134, 162, 163, 166, 176, 185, 209, 218, 222, 250, 357, 389, 389, 390, 421, 473, 492, 510, 510, 521, 548, 554, 582, 586, 597, 603, 625, 634, 720, 801, 866], "ζ = 1/2*": [-152, -121, -51, -47, 52, 88, 88, 89, 103, 122, 131, 143, 145, 175, 179, 190, 193, 223, 227, 236, 256, 357, 374, 381, 394, 435, 439, 458, 478, 492, 528, 547, 562, 563, 595, 602, 612, 615, 663, 718, 805, 841], "ζ = 1": [-130, -122, -53, -48, 82, 88, 97, 100, 108, 124, 127, 131, 166, 172, 207, 211, 216, 220, 221, 240, 303, 338, 357, 360, 396, 415, 443, 466, 468, 469, 539, 544, 546, 572, 598, 601, 610, 611, 691, 704, 810, 818]}, "(0, 0, ζ)": {"ζ = 0": [-197, -152, -40, -33, 0, 0, 0, 91, 114, 130, 133, 134, 162, 162, 166, 181, 185, 207, 222, 250, 341, 344, 363, 389, 389, 411, 473, 492, 510, 511, 521, 534, 554, 569, 586, 597, 603, 625, 674, 713, 866, 880], "ζ = 1/4*": [-191, -158, -40, -36, 29, 32, 47, 80, 93, 123, 138, 143, 149, 160, 177, 179, 189, 197, 231, 248, 347, 348, 362, 389, 389, 398, 481, 495, 506, 507, 527, 536, 552, 562, 594, 598, 602, 619, 681, 708, 868, 878], "ζ = 1/2": [-174, -174, -38, -38, 57, 57, 62, 62, 90, 90, 145, 145, 154, 154, 180, 180, 190, 190, 241, 241, 352, 352, 375, 375, 389, 389, 495, 495, 501, 501, 535, 535, 553, 553, 600, 600, 607, 607, 695, 695, 873, 873]}}, "density_of_states": {"bin_width_cm-1": 50, "percent_of_modes": [1, 10, 10, 11, 9, 2, 4, 8, 7, 8, 8, 6, 5, 1, 4, 2, 3, 0], "percent_imaginary": 1.9}, "mean_frequency_cm-1": null, "zero_point_energy_meV_per_atom": null, "vibrational_entropy_J_per_K_mol_atoms": null, "isochoric_heat_capacity_J_per_K_mol_atoms": null}, "ground_state": {"method": "r²SCAN", "program": "our DFT code", "energy_above_hull_meV_per_atom": 3, "magnetic_order": "none"}, "notes_on_the_results": {"notes": ["There are imaginary modes at 4 of the 12 wavevectors that were calculated. The lowest calculated mode is 197i cm⁻¹ at Γ. It has 76% of its kinetic energy on N and 18% on Ta, and moves the atoms mostly along a. N moves furthest. So the crystal would distort at 0 K, unless zero-point motion prevents it. Heat can make such a structure stable, which harmonic phonons can't show.", "The sums over the modes don't count as values, since they need every mode to be real. With every imaginary mode, which is 1.9% of all, taken as a real one of the same size, the sums over the zone give a mean frequency of 356 cm⁻¹, a zero-point energy of 66.2 meV per atom, and at 298 K an entropy of 21.2 and a heat capacity of 19.0 J/(K·mol of atoms). The lowest gap in the spectrum runs from 747 to 779 cm⁻¹.", "The remaining notes are on the crystal's structure and ground state.", "At its size, the gap in r²SCAN is typically 20 to 40% too narrow, by our tests, and can be under half the real one."]}, "run_times": {"this_property": ["Our DFT code, r²SCAN single point, 116 runs: from 13 s (14 atoms, 384 k-points) to 3.2 min (84 atoms, 64 k-points) on 16 vCPUs (AMD EPYC), summing to 2.6 h.", "Our DFT code, r²SCAN DFPT permittivity and Born charges with their ground state (14 atoms, 180 k-points, further k-points of its own for the field's response): 75 s on 16 vCPUs (AMD EPYC).", "phonopy, phonon spectrum and thermal properties from given force constants (14 atoms): 15 s on 4 vCPUs (Intel Xeon).", "phonopy, phonon density of states from given force constants (14 atoms): 5 s on 4 vCPUs (Intel Xeon).", "phonopy, phonon dispersion from given force constants (14 atoms): 2 s on 4 vCPUs (Intel Xeon).", "Together these used 42 vCPU-hours."]}}